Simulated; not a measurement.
{"formula": "C8H6N4OS", "space_group": "P-1", "property": "band gap", "method": {"name": "HSE06, without phonons or spin–orbit coupling, but for the values that name the coupling", "program": "dft", "known_error": ""}, "notes": ["Coordinates of k are in the reciprocal axes of the conventional cell."], "structure": {"cell": {"a": 5.837, "b": 7.216, "c": 10.643, "alpha": 79.56, "beta": 87.18, "gamma": 73.17}, "sites": [["C", "2i", 0.0556, 0.0412, 0.3377], ["C", "2i", 0.1003, 0.0749, 0.65], ["C", "2i", 0.1612, 0.266, 0.9946], ["C", "2i", 0.258, 0.6932, 0.6526], ["C", "2i", 0.3639, 0.3529, 0.8189], ["C", "2i", 0.3685, 0.2222, 0.0667], ["C", "2i", 0.4263, 0.6924, 0.1107], ["C", "2i", 0.4164, 0.807, 0.6362], ["H", "2i", -0.0048, 0.2469, 0.0381], ["H", "2i", 0.0312, 0.2315, 0.649], ["H", "2i", 0.2475, 0.9753, 0.3325], ["H", "2i", 0.2611, 0.6746, 0.1558], ["H", "2i", 0.3677, 0.1694, 0.1685], ["H", "2i", 0.3933, 0.2579, 0.3769], ["O", "2i", 0.3687, 0.6036, 0.3829], ["N", "2i", 0.0241, 0.7651, 0.6653], ["N", "2i", 0.1586, 0.3325, 0.869], ["N", "2i", 0.3358, 0.9996, 0.6377], ["N", "2i", 0.4253, 0.7573, 0.9849], ["S", "2i", 0.3713, 0.4329, 0.647]], "relaxed_in": "r²SCAN+rVV10", "starting_structure": "a measured one from the Crystallography Open Database"}, "values": {"band_gap_eV": 3.71, "gap_type": "indirect", "valence_top_at": "zone-boundary point k = (0, 0.5, 0.5)", "conduction_bottom_at": "zone-boundary point k = (0.5, 0, −0.5)", "least_direct_gap_eV": 3.81, "least_direct_gap_at": "zone-boundary point k = (0.5, 0, −0.5)", "band_gap_with_spin_orbit_eV": 3.71}, "ground_state": {"method": "r²SCAN+rVV10", "program": "dft", "energy_above_hull_meV_per_atom": 350, "band_gap_eV": 2.57, "magnetic_order": "none"}, "notes_on_the_results": {"notes": ["Spin–orbit coupling doesn't change the gap in r²SCAN on this structure, and so is taken not to change HSE06's.", "The remaining notes are on the crystal's structure and ground state.", "Its volume ends 6% smaller than in the measured structure from which it began. The calculation leaves out thermal and zero-point expansion."]}, "run_times": {"this_property": ["HSE06 single point with band energies (40 atoms, 24 k-points, bands at 5 k-points): 27 s on 16 vCPUs (AMD EPYC).", "r²SCAN single point, 2 runs (40 atoms): 5 s (24 k-points) and 14 s (105 k-points) on 16 vCPUs (AMD EPYC).", "r²SCAN single point with band energies, 3 runs (40 atoms, 24 k-points): from 10 s (bands at 38 k-points) to 14 s (bands at 115 k-points) on 16 vCPUs (AMD EPYC), summing to 34 s.", "r²SCAN+SOC single point with band energies (40 atoms, 24 k-points, with a search for the band edges over many further k-points): 15 s on 16 vCPUs (AMD EPYC).", "Together these used 25 vCPU-minutes.", "Of these, the runs added for a study of the band edges with spin–orbit coupling (methods run: r²SCAN, r²SCAN+SOC) used 18 vCPU-minutes.", "A calculation may also rest on runs that weren't added for it."]}}